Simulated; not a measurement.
{"formula": "Ba3SnP3", "space_group": "P2_1/c", "property": "surface energy and band edges", "of": {"face": "(0 1 0)", "termination": "Ba, with P at 0.10 Å beneath it as cut"}, "method": {"name": "r²SCAN+rVV10 on a slab, with HSE06 for the band edges that are marked so", "program": "dft", "known_error": "In our tests on ten faces, ionisation energies were on average 0.4 eV off in HSE06 and 0.8 in r²SCAN, and up to 1.1 and 1.7 too low (MgO), and seven faces' affinities 0.3 and 0.4 eV off on average, and up to 0.9 and 1.2; the surface energy is untested."}, "notes": ["The slab is bare and stoichiometric. A learned potential (PET-OMat) chose its cut and starting positions, from which r²SCAN+rVV10 relaxed it, with its middle held. A reconstruction may have been missed.", "The values leave out spin–orbit coupling."], "caution": "The crystal's structure or ground state is in some doubt; see the notes after the results.", "values": {"surface_energy_J_per_m2": 0.73, "ionisation_energy_eV": 2.58, "electron_affinity_eV": 1.56, "ionisation_energy_hse06_eV": 2.69, "electron_affinity_hse06_eV": 1.32, "gap_at_face_eV": 1.03, "tensile_surface_stress_averaged_over_directions_N_per_m": 0.4, "outer_atoms_move_out_from_slab_middle_A": {"Ba": -0.08}}, "structure": {"cell": {"a": 8.819, "b": 12.697, "c": 8.625, "beta": 114.23}, "sites": [["Ba", "4e", 0.0001, 0.1648, 0.0088], ["Ba", "4e", 0.2321, 0.5696, 0.2016], ["Ba", "4e", 0.4396, 0.2053, 0.821], ["Sn", "4e", 0.3354, 0.5062, 0.8616], ["P", "4e", 0.1664, 0.1322, 0.433], ["P", "4e", 0.2574, 0.6972, 0.8749], ["P", "4e", 0.3407, 0.0314, 0.0806]], "relaxed_in": "r²SCAN+rVV10", "starting_structure": "a calculated one from the Materials Project", "slab": {"atoms": 56, "thickness_A": 25.4, "surface_cell": {"a": 8.63, "b": 8.82, "gamma": 114.2}}}, "ground_state": {"method": "r²SCAN+rVV10", "program": "dft", "energy_above_hull_meV_per_atom": 0, "magnetic_order": "none"}, "notes_on_the_results": {"notes": ["The cut breaks 14.4 Ba–P (3.13 to 3.59 Å) bonds per nm², besides 2.9 Ba–P (3.84 Å) contacts, for the two new faces together.", "Another cut of this face gives 0.68 J/m².", "The remaining notes are on the crystal's structure and ground state.", "At its size, the gap in r²SCAN+rVV10 is typically 20 to 40% too narrow, by our tests, and can be under half the real one."]}, "run_times": {"this_property": ["The learned potential PET-OMat, first guess at the structure, which DFT may not use (28 atoms): 8 s on 4 vCPUs (Intel Xeon).", "The learned potential PET-OMat, screening and relaxations of candidate slabs, 3 runs (at most 128 atoms): from 75 s (1 face) to 13 min (15 faces) on 16 vCPUs, summing to 17 min.", "r²SCAN+rVV10 relaxation in a fixed cell, 12 runs (cell with vacuum): from 27 s (28 atoms, 4 k-points, 5 steps) to 3.5 min (84 atoms, 6 k-points, 9 steps) on 16 vCPUs (AMD EPYC), summing to 16 min.", "r²SCAN+rVV10 single point, 19 runs: from 14 s (28 atoms, 9 k-points, cell with vacuum) to 3.1 min (84 atoms, 35 k-points, cell with vacuum) on 16 vCPUs (AMD EPYC), summing to 20 min.", "r²SCAN+rVV10 single point (28 atoms, 4 k-points, cell with vacuum): 55 s on 4 vCPUs (AMD EPYC).", "HSE06 single point with band energies (28 atoms, 10 k-points, bands at 6 k-points): 41 s on 32 vCPUs (AMD EPYC).", "r²SCAN+rVV10 single point with band energies, 5 runs: from 12 s (28 atoms, 12 k-points, bands at 1 k-point) to 5.5 min (84 atoms, 12 k-points, bands at 14 k-points, cell with vacuum) on 16 vCPUs (AMD EPYC), summing to 11 min.", "HSE06 single point, 2 runs (28 atoms, cell with vacuum): 6.2 min (4 k-points) and 17 min (9 k-points) on 16 vCPUs (AMD EPYC).", "HSE06 single point, 3 runs (56 atoms, cell with vacuum): from 80 min (4 k-points) to 2.1 h (6 k-points) on 32 vCPUs (AMD EPYC), summing to 5.2 h.", "Together these used 191 vCPU-hours.", "These runs were for 5 cuts of its faces together."]}}